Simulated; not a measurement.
{"formula": "Y3Mg3NiPt2", "space_group": "P-62m", "property": "relaxed structure and formation energy", "method": {"name": "r²SCAN", "program": "dft", "known_error": "On alloys and other crystals with few anions or none in our tests, it missed measured formation enthalpies by 0.05 eV per atom and volumes by 1.5% on average. Its competing phases and elements may have used one too. Put on one zero, their energies agreed within 0.13 meV per atom in nine of ten, but about one magnetic run in fifty ended in another state."}, "notes": ["A learned potential took the relaxation's first steps, and DFT finished it. No distortion of lower symmetry was looked for, except any that an order of spins or orbitals brings, so the crystal may be unstable against one.", "The values with spin–orbit coupling rest on a further run, with no atom moved. All the others leave it out.", "The hull is built from a list of measured and predicted phases of these elements, in the same method. Most of those were relaxed by a learned potential and then loosely by DFT, which in a few left the potential's cell as it was.", "In our tests the cohesive energies of 22 transition metals missed by 0.4 eV per atom on average, and a compound carries its elements' errors in proportion.", "The states at the Fermi level are averaged over about 0.1 eV.", "Our list of phases has no other structure of this formula, so none was compared."], "structure": {"cell": {"a": 7.364, "c": 3.993}, "sites": [["Y", "3f", 0.4097, 0, 0], ["Mg", "3g", 0.7603, 0, 0.5], ["Ni", "1a", 0, 0, 0], ["Pt", "2d", "1/3", "2/3", 0.5]], "relaxed_in": "r²SCAN", "before_relaxation": {"source": "a guess, made by putting other elements into another crystal's structure, and relaxing or resizing it with learned potentials", "space_group": "P-62m", "cell": {"a": 7.422, "c": 3.936}, "sites": [["Y", "3f", 0.4114, 0, 0], ["Mg", "3g", 0.7618, 0, 0.5], ["Ni", "1a", 0, 0, 0], ["Pt", "2d", "1/3", "2/3", 0.5]]}}, "values": {"formation_energy_eV_per_atom": -0.761, "energy_above_hull_meV_per_atom": 13, "cohesive_energy_eV_per_atom": 4.48, "band_gap_eV": 0.0, "states_at_fermi_level_per_eV_per_atom": 0.85, "unenhanced_sommerfeld_coefficient_mJ_per_K2_per_mol_of_atoms": 2.01, "density_g_per_cm3": 6.98, "volume_Å3_per_atom": 20.83, "magnetic_order": "none", "formation_energy_with_spin_orbit_eV_per_atom": -0.752, "band_gap_with_spin_orbit_eV": 0.0, "states_at_fermi_level_with_spin_orbit_per_eV_per_atom": 0.79, "dimensions_of_bonding": 3, "is_polar": false, "nearest_neighbours_Å": {"Mg–Ni": 2.66, "Mg–Pt": 2.86, "Y–Pt": 2.99}, "neighbours": {"Y": "4 Pt at 2.99 Å, 1 Ni at 3.02 Å and 6 Mg (2 at 3.26 and 4 at 3.30 Å)", "Mg": "2 Ni at 2.66 Å, 2 Pt at 2.86 Å, 2 Mg at 3.06 Å and 6 Y (2 at 3.26 and 4 at 3.30 Å)", "Ni": "6 Mg at 2.66 Å and 3 Y at 3.02 Å", "Pt": "3 Mg at 2.86 Å and 6 Y at 2.99 Å"}, "shortest_distances_of_other_pairs_Å": {"Y–Y": 3.86, "Ni–Ni": 3.99, "Pt–Pt": 3.99}, "lowest_mixture_of_other_formulas": [{"formula": "YMgPt", "space_group": "Pnma", "share_of_atoms": 0.667, "formation_energy_eV_per_atom": -1.016, "structure_is_from": "our own calculations"}, {"formula": "YMgNi", "space_group": "Cmcm", "share_of_atoms": 0.333, "formation_energy_eV_per_atom": -0.289, "structure_is_by_analogy": true}], "energy_above_that_mixture_meV_per_atom": 13}, "notes_on_the_results": {"notes": ["The formation energy is relative to hcp Y (ferromagnetic in r²SCAN, unlike the real metal; the moments lower it by about 40 meV per atom), hcp Mg, ferromagnetic fcc Ni and fcc Pt.", "The relaxed crystal is itself among the listed phases, one built by analogy with a form of Y₃NiPt₂In₃.", "No lower state came from starting with parallel spins."]}, "run_times": {"relaxation_and_ground_state": ["The learned potential PET-OMat, first guess at the structure, which DFT may not use (9 atoms): 10 s on 4 vCPUs (AMD EPYC).", "r²SCAN single point, 5 runs (9 atoms): from 13 s (225 k-points, light settings) to 30 s (225 k-points, spin-polarised, light settings) on 4 vCPUs (AMD EPYC), summing to 1.8 min.", "r²SCAN relaxation (9 atoms, 250 k-points, 7 steps): 50 s on 4 vCPUs (AMD EPYC).", "r²SCAN relaxation (9 atoms, 637 k-points, 4 steps): 15 s on 16 vCPUs (AMD EPYC).", "r²SCAN single point with band energies (9 atoms, 270 k-points, bands at 128 k-points): 11 s on 16 vCPUs (AMD EPYC).", "r²SCAN single point with density of states (9 atoms, 128 k-points, 1,024-point k-mesh for the density of states): 25 s on 4 vCPUs (AMD EPYC).", "r²SCAN+SOC single point with density of states (9 atoms, 128 k-points, 1,024-point k-mesh for the density of states): 29 s on 16 vCPUs (AMD EPYC).", "Together these used 28 vCPU-minutes."]}}